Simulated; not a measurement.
{"conductor": "NiSi (MnP type)", "space_group": "Pnma", "grain_boundary": "asymmetric 104° boundary (2 -3 5)/(-1 0 -1)", "guest": "O", "series": ["One O atom in each repeat of the asymmetric 104° boundary (2 -3 5)/(-1 0 -1) of NiSi (MnP type)"], "method_of_the_energies": "Plane-wave PAW DFT in our DFT code, at 0 K, without vibrations or spin–orbit coupling. The periodic cell has 322 atoms, and two boundaries about 15 Å apart, which an inversion makes alike. r²SCAN relaxed its atoms (to 0.015 eV/Å, on a coarser mesh, and without the program's test for saddles) and its third vector. The energies are single points on a mesh of 16 k-points in the whole zone, in a single layer along the normal, with a Gaussian smearing of 0.15 eV extrapolated to none, and with the search for lower electronic states on. Those in PBEsol and RPBE are on r²SCAN's structures, scaled evenly to each method's own bulk volume. The plane waves fade out smoothly around 540 eV in r²SCAN, 510 eV in PBEsol and 510 eV in RPBE. The segregation energy is the cost of moving the guest to the boundary from the perfect crystal, so a negative one favours the boundary. In the perfect crystal the guest is taken as an added atom, and has the lowest of 4 forms that r²SCAN relaxed, in holes that a learned potential proposed, or from starts based on forms that our separate searches had found in other cells. That cell is fixed, and has 144 sites and 74 k-points. Any of the host's formula units that are gained or lost count at the bulk's energy. The clean boundary has the same cutoffs and k-points.", "method_of_the_resistance": "Landauer transmission at zero bias between two semi-infinite perfect crystals, from plane-wave PAW DFT in our DFT code, in r²SCAN, PBEsol and LAK (the meta-GGA of Lebeda, Aschebrock and Kümmel), all on one structure. The junction's potential comes from a slab of 482 atoms, with about 15 Å or more of each crystal, k-points that span 38 Å or more, a Gaussian smearing of 0.1 eV and no search for lower electronic states. Each crystal's potential comes from a bulk run of its own. The plane waves fade out smoothly around 540 eV in r²SCAN, 510 eV in PBEsol and 570 eV in LAK. The conductance per area, G, is averaged over the electrons' energies at 300 K, with the atoms at rest, and is summed over 38 inequivalent k-points in r²SCAN, on a fixed mesh of 12×6. With G₁ and G₂ the perfect crystals' ballistic conductances, the specific resistance is 1/G − (1/G₁ + 1/G₂)/2, a formula that takes the arriving electrons' directions to be randomised. 1 fΩ m² is 10⁻¹⁵ Ω m². The junction is one boundary of the periodic cell, cut midway to the next on each side, and not relaxed again. The program's second, refined self-consistent run was left out.", "structure_found_by": "The clean boundary is the lowest that r²SCAN relaxed after a search on learned potentials. The learned potential PET-MAD relaxed one O atom in each of 259 of the boundary's holes, which gave 156 unlike sites that lie within 4 Å of its plane and beside a disturbed atom. This series takes that potential's three lowest, and others spread evenly over its ranks. This one was number 19 from the lowest, and r²SCAN relaxed it, with no annealing. The guests repeat with the cell.", "tests": "For three lone O and C atoms at such boundaries in Ru and Cu, finer meshes at the boundary changed the segregation energy by at most 0.025 eV (2.5%). A finer sum over k-points, with 15 Å of each crystal in place of 11, changed the added resistance by at most 3% of itself. Thicker grains weren't tested with a guest. Without one, grains about 1.7 times as thick changed the resistance by 7% in MoSi2, by 4% in Cu and by under 2% in seven other conductors. On 15 ordered grain boundaries in 11 conductors, 25 Å of each crystal in the slab changed the resistance by at most 0.5%. As a second code, SIESTA with TBtrans repeated 21 of our smaller general boundaries and faults in PBEsol, on the same structures and by the same formula. Of those, 9 had guests, and all were drawn at random. Our DFT code's whole resistance differed from SIESTA's by a median 0.9%, and by at most 19%.", "lab_check": "We found no usable measurement of what a known amount of an impurity adds to a boundary's resistance. On elemental metals' clean boundaries this method missed its lab check, as in earlier studies, since real polycrystals resisted up to several times as much. These energies haven't been compared with measurements.", "geometry": {"chosen": "At random, from the boundaries with unlike planes on the two sides that fit a small periodic cell, are turned by over 15° and lie over 10° from a symmetric one. It stands for a general boundary, but isn't a draw from a real film's.", "lower grain": {"plane": "(2 -3 5)", "along_x": "[1 -1 -1]"}, "upper grain": {"plane": "(-1 0 -1)", "along_x": "[1 -1 -1]"}, "disorientation_deg": 104, "that_smallest_equivalent_rotation's_axis_from_the_boundary's_normal_deg": 90, "largest_strain_of_either_grain_in_the_plane_percent": 0.02, "r²SCAN_lattice_constants_A": [5.111, 3.345, 5.569]}, "doubts": ["Some of these results are doubtful; see the notes after them."], "guests_per_nm2": 0.79, "segregation_energy_eV": {"r²SCAN": -1.2, "PBEsol": -1.1, "RPBE": -1.06}, "resistance": {"r²SCAN": {"specific_resistance_fOhm_m2": 2.05, "conductance_per_fOhm_m2": 0.2693, "perfect_crystal's_ballistic_conductance_per_fOhm_m2": {"lower grain": 0.578, "upper grain": 0.624}, "percent_of_channels_reflected": {"lower grain": 53.4, "upper grain": 56.8}, "percent_that_must_reflect_for_want_of_a_channel_at_the_same_wavevector_of_this_cell": {"lower grain": 2.0, "upper grain": 9.0}, "change_in_the_resistance_on_every_other_k_point_percent": -2.4}, "PBEsol": {"specific_resistance_fOhm_m2": 1.96, "conductance_per_fOhm_m2": 0.2773, "perfect_crystal's_ballistic_conductance_per_fOhm_m2": {"lower grain": 0.584, "upper grain": 0.632}, "percent_of_channels_reflected": {"lower grain": 52.5, "upper grain": 56.1}, "percent_that_must_reflect_for_want_of_a_channel_at_the_same_wavevector_of_this_cell": {"lower grain": 2.0, "upper grain": 10.0}, "change_in_the_resistance_on_every_other_k_point_percent": -1.2}, "LAK": {"specific_resistance_fOhm_m2": 2.12, "conductance_per_fOhm_m2": 0.263, "perfect_crystal's_ballistic_conductance_per_fOhm_m2": {"lower grain": 0.574, "upper grain": 0.617}, "percent_of_channels_reflected": {"lower grain": 54.2, "upper grain": 57.4}, "percent_that_must_reflect_for_want_of_a_channel_at_the_same_wavevector_of_this_cell": {"lower grain": 2.0, "upper grain": 9.0}, "change_in_the_resistance_on_every_other_k_point_percent": -1.7}}, "its_range_across_methods_as_percent_of_their_mean": 8.0, "resistivity_that_one_such_boundary_across_a_line_every_10_nm_would_add_uOhm_cm": {"r²SCAN": 20.5, "PBEsol": 19.6, "LAK": 21.2}, "the_clean_boundary": {"r²SCAN_energy_J_m2": 0.93, "specific_resistance_fOhm_m2": {"r²SCAN": 1.94, "PBEsol": 1.85, "LAK": 2.01}}, "added_resistance": {"fOhm_m2": {"r²SCAN": 0.11, "PBEsol": 0.11, "LAK": 0.11}, "as_percent_of_the_clean": {"r²SCAN": 5.7, "PBEsol": 5.9, "LAK": 5.6}, "agreement": "Every method has the resistance rise.", "fOhm_m2_on_every_other_k_point": {"r²SCAN": 0.09, "PBEsol": 0.09, "LAK": 0.1}}, "the_boundary": {"about": "In r²SCAN, against the perfect crystal with as many atoms. An atom is disturbed if its dozen or so nearest neighbours lie, as a root mean square, over 0.23 Å from their places on either side, where one of the wrong element counts as missing. Those counts, the distances and the holes are of the host's atoms alone. A guest's neighbours reach to 1.25 times its shortest bond to another element, allowing for the atoms' sizes.", "guests": [{"height_over_the_boundary's_plane_A": -1.5, "neighbours_A": [["Si", 1.68], ["Si", 1.82], ["Ni", 2.03], ["Ni", 2.04]], "Voronoi_volume_A3": 10.2, "Bader_charge_e": -1.61}], "the_guest_in_the_bulk": {"sort": "an added atom, 1.2 Å from a site of Ni, which leaves 1 Ni over 1 Å from any site", "neighbours_A": [["Si", 1.73], ["Si", 1.81], ["Si", 1.81]], "Voronoi_volume_A3": 10.6, "Bader_charge_e": -1.76}, "farthest_that_a_host_atom_moved_A": 0.48, "with_the_guests": {"repeat's_area_A2": 126.4, "excess_volume_A3_per_A2": 0.24, "disturbed_atoms_per_nm2": 52.2, "thickness_of_their_layer_A": 7.8, "change_in_pairs_within_2.52_A_per_nm2": {"Si–Si": 3.2, "Si–Ni": -18.2, "Ni–Ni": 7.9}, "shortest_distances_A": {"Si–Si": {"here": 2.36, "in_the_bulk": 2.65}, "Si–Ni": {"here": 2.15, "in_the_bulk": 2.26}, "Ni–Ni": {"here": 2.43, "in_the_bulk": 2.64}}, "roomiest_hole's_distance_to_its_atoms_A": {"here": 2.19, "in_the_bulk": 1.93}}, "clean": {"repeat's_area_A2": 126.4, "excess_volume_A3_per_A2": 0.2, "disturbed_atoms_per_nm2": 48.3, "thickness_of_their_layer_A": 6.7, "change_in_pairs_within_2.52_A_per_nm2": {"Si–Si": 1.6, "Si–Ni": -14.2, "Ni–Ni": 7.9}, "shortest_distances_A": {"Si–Si": {"here": 2.36, "in_the_bulk": 2.65}, "Si–Ni": {"here": 2.2, "in_the_bulk": 2.26}, "Ni–Ni": {"here": 2.42, "in_the_bulk": 2.64}}, "roomiest_hole's_distance_to_its_atoms_A": {"here": 2.14, "in_the_bulk": 1.93}}}, "structure": {"repeat_in_the_plane_A": [[8.2657, 0.0, 0.0], [-1.4951, 15.2944, 0.0]], "lower_crystal": {"fills_the_heights_below_A": -0.118, "vectors_A": [[8.2657, 0.0, 0.0], [-1.4951, 15.2944, 0.0], [-1.8056, -5.7854, 0.753]], "atoms_A": [["Ni", 1.234, 1.689, 2.041], ["Ni", 3.964, 3.693, -0.242], ["Ni", 5.085, 5.758, 0.972], ["Ni", 2.355, 3.754, 3.254], ["Si", 4.046, 1.32, 0.018], ["Si", 1.943, 3.712, 0.986], ["Si", 2.272, 6.127, 2.994], ["Si", 4.376, 3.735, 2.026]]}, "atoms_between_A": [["Si", 3.963, 1.334, -0.068], ["Si", 2.807, 13.96, 0.068], ["Si", 3.833, 9.483, 0.335], ["Ni", 6.974, 11.561, 0.39], ["Ni", 2.905, 11.597, 0.418], ["Si", 1.231, -0.004, 0.494], ["Ni", 0.726, 13.205, 0.664], ["Ni", 4.91, 13.268, 0.702], ["Si", 1.837, 3.708, 0.789], ["Si", 0.899, 8.222, 0.821], ["Ni", 5.011, 5.778, 0.84], ["Ni", 0.925, 5.834, 0.873], ["Si", 0.844, 10.844, 0.93], ["Ni", 7.11, 7.428, 1.251], ["Ni", 3.011, 7.476, 1.264], ["Si", 7.121, 5.037, 1.332], ["Si", 7.301, 2.4, 1.34], ["Si", 6.241, 9.562, 1.415], ["Ni", 1.778, 15.269, 1.703], ["Ni", 7.468, 0.048, 1.753], ["Si", 4.24, 3.734, 1.848], ["Ni", 5.234, 1.646, 1.853], ["Si", -1.296, 13.258, 1.905], ["Ni", 1.156, 1.713, 1.937], ["Si", 3.898, 14.597, 2.375], ["Si", 5.089, 7.433, 2.432], ["Si", 4.146, 11.946, 2.439], ["Ni", 0.038, 9.519, 2.623], ["Ni", 4.23, 9.558, 2.634], ["Si", 2.128, 6.178, 2.926], ["Si", 1.163, 13.288, 2.944], ["Ni", 2.094, 11.169, 2.963], ["Ni", 6.262, 11.229, 2.972], ["Ni", 6.306, 3.724, 3.012], ["Ni", 2.177, 3.791, 3.039], ["Si", 3.178, 1.681, 3.128], ["Si", 2.183, 8.816, 3.134], ["Ni", 0.061, 5.401, 3.342], ["Ni", 4.246, 5.433, 3.351], ["Si", 7.488, 7.543, 3.559], ["Si", 0.132, 3.005, 3.667], ["Si", 0.537, 0.319, 3.696], ["Si", 5.661, 1.717, 4.075], ["Si", 0.072, 11.192, 4.168], ["Ni", -0.866, 13.3, 4.172], ["Ni", 3.201, 13.258, 4.176], ["Ni", 5.156, 14.913, 4.308], ["Ni", 1.113, 14.939, 4.495], ["Si", 6.298, 5.435, 4.512], ["Ni", 5.475, 7.577, 4.695], ["Si", 5.458, 9.942, 4.709], ["Ni", 1.298, 7.498, 4.72], ["Si", 5.33, 12.564, 4.744], ["Si", 3.29, 4.123, 5.022], ["Si", 3.393, 6.745, 5.137], ["Ni", -0.712, 9.164, 5.213], ["Ni", 3.418, 9.095, 5.281], ["Si", 2.466, 11.242, 5.301], ["Ni", 3.647, 1.747, 5.319], ["Ni", 7.846, 1.491, 5.335], ["Ni", 5.331, 3.591, 5.427], ["Si", 0.316, 5.408, 5.626], ["Ni", 1.309, 3.286, 5.708], ["Si", 3.209, 14.983, 5.711], ["Si", 1.653, 1.027, 6.178], ["Si", 0.486, 13.556, 6.248], ["Ni", 4.523, 11.184, 6.427], ["Ni", 0.402, 11.243, 6.431], ["Si", 1.417, 9.156, 6.481], ["Si", 5.846, 14.886, 6.54], ["O", 6.506, 2.382, 6.577], ["Ni", 6.653, 12.769, 6.663], ["Ni", 2.368, 5.384, 6.697], ["Ni", 6.546, 5.453, 6.776], ["Si", 6.789, 7.789, 6.877], ["Ni", 2.624, 12.928, 6.918], ["Si", 7.742, 3.436, 7.023], ["Ni", 4.645, 7.094, 7.025], ["Si", 6.603, 10.387, 7.085], ["Ni", 0.681, 7.098, 7.098], ["Si", 4.874, 1.904, 7.213], ["Si", 4.417, 4.548, 7.344], ["Si", 4.157, 9.278, 7.797], ["Ni", 3.927, 15.058, 7.882], ["Si", 4.771, 12.819, 8.038], ["Si", 1.947, 3.609, 8.125], ["Si", 1.465, 0.07, 8.328], ["Si", 2.885, 6.819, 8.333], ["Si", 1.296, 11.009, 8.49], ["Ni", 6.228, 14.355, 8.743], ["Si", 1.981, 14.21, 8.825], ["Ni", -0.787, 11.664, 8.838], ["Ni", 3.447, 11.265, 8.854], ["Ni", 2.132, 8.914, 8.866], ["Ni", 6.218, 8.838, 8.873], ["Si", 7.188, 4.929, 8.918], ["Ni", 3.943, 2.941, 8.985], ["Si", 0.045, 7.895, 9.034], ["Ni", 1.061, 5.632, 9.114], ["Ni", -0.073, 2.926, 9.122], ["Ni", 5.13, 5.732, 9.129], ["Si", 6.586, 1.306, 9.188], ["Ni", 4.615, 0.59, 10.219], ["Ni", 1.453, 12.516, 10.274], ["Ni", 5.525, 12.558, 10.306], ["Ni", 0.403, 0.644, 10.321], ["Si", -0.579, 13.513, 10.342], ["Ni", 0.246, 9.746, 10.352], ["Si", 2.545, 1.518, 10.366], ["Ni", 4.317, 9.55, 10.404], ["Ni", 6.007, 3.559, 10.43], ["Ni", 1.847, 3.686, 10.499], ["Ni", 7.24, 6.6, 10.508], ["Si", 6.396, 10.499, 10.523], ["Ni", 3.069, 6.666, 10.546], ["Si", 5.195, 7.496, 10.627], ["Si", 3.942, 4.529, 10.672], ["Si", 5.09, 14.812, 10.919], ["Si", 3.512, 11.713, 11.074], ["Si", 2.251, 8.789, 11.17], ["Si", 1.017, 5.758, 11.324], ["Si", -0.251, 2.698, 11.337], ["Si", 2.525, 14.1, 11.62], ["Si", 5.483, 1.897, 11.86], ["Si", -0.085, 8.066, 11.98], ["Si", 1.188, 11.038, 11.982], ["Si", 6.875, 4.941, 12.017], ["Si", 1.272, 0.087, 12.38], ["Si", 6.57, 12.283, 12.421], ["Si", 5.279, 9.239, 12.54], ["Ni", 0.428, 13.215, 12.55], ["Ni", 3.398, 0.938, 12.555], ["Si", 2.704, 3.149, 12.56], ["Ni", 4.517, 13.234, 12.58], ["Si", 4.027, 6.238, 12.647], ["Ni", 7.46, 0.92, 12.683], ["Ni", -0.877, 10.135, 12.7], ["Ni", 4.815, 4.056, 12.765], ["Ni", 3.224, 10.135, 12.77], ["Ni", 6.14, 7.121, 12.79], ["Ni", 1.954, 7.194, 12.832], ["Ni", 0.652, 4.106, 12.862], ["Ni", 2.537, 14.106, 13.982], ["Ni", 6.722, 14.07, 13.987], ["Ni", 1.338, 1.852, 14.028], ["Ni", 5.421, 1.873, 14.105], ["Ni", 5.395, 11.018, 14.107], ["Ni", 2.742, 4.99, 14.174], ["Si", 4.656, 14.982, 14.201], ["Ni", 4.097, 8.023, 14.208], ["Ni", 1.215, 11.042, 14.212], ["Si", 3.336, 11.958, 14.239], ["Ni", 6.813, 4.981, 14.247], ["Si", 7.538, 2.769, 14.257], ["Ni", -0.093, 8.052, 14.258], ["Si", 0.673, 5.896, 14.395], ["Si", 2.042, 8.915, 14.453], ["Si", 0.483, 13.199, 14.819], ["Si", 3.346, 0.944, 14.826], ["Si", -0.849, 10.159, 14.982], ["Si", 4.747, 4.054, 15.009], ["Si", 6.12, 7.128, 15.051]], "upper_crystal": {"fills_the_heights_above_A": 15.299, "vectors_A": [[-1.3541, -3.0589, 0.0], [6.9116, -3.0589, 0.0], [-3.16, 1.3985, 3.7652]], "atoms_A": [["Ni", -1.268, 17.664, 16.441], ["Ni", 1.462, 14.627, 16.499], ["Ni", 2.584, 14.13, 14.156], ["Ni", -0.147, 17.168, 14.099], ["Si", 1.544, 16.419, 18.077], ["Si", -0.559, 15.521, 15.658], ["Si", -0.229, 15.375, 12.521], ["Si", 1.874, 16.274, 14.939]]}}, "notes_on_the_results": {"doubts": ["Atoms in the middle between the two boundaries lie up to 0.2 Å from the crystal's sites, so the junction is strained where it meets the perfect crystals, and a longer cell may give other values.", "In r²SCAN, PBEsol and LAK: a crystal's potential in the slab strays from its bulk's by over 0.15 eV somewhere, so the slab may be too short."]}, "run_times": ["relaxations of the guest in the boundary's holes, on the learned potential PET-MAD (322 atoms): 2,312 s on 32 vCPUs (AMD EPYC).", "r²SCAN relaxation of the boundary with its guest, in our DFT code (322 atoms): 748 s on 16 vCPUs (AMD EPYC 9755).", "r²SCAN single points of the grains' perfect crystals, in our DFT code (8 atoms): 9 s on one H200.", "r²SCAN relaxation of the clean boundary, in our DFT code (320 atoms): 12 s on one H200.", "relaxations of the guest in the perfect crystal's holes, on the learned potential PET-MAD (145 atoms): 214 s on 32 vCPUs (AMD EPYC).", "r²SCAN relaxation of the guest in the perfect crystal, in our DFT code, 3 runs (145 atoms): 10 to 13 s each on one H200.", "r²SCAN relaxation of the guest in the perfect crystal, in our DFT code (145 atoms): 12 s on one H100.", "r²SCAN single point of the perfect supercell, in our DFT code, 2 runs (144 atoms): 12 to 39 s each on one H200.", "r²SCAN single point of the guest in the perfect crystal, in our DFT code (145 atoms): 78 s on one H200.", "r²SCAN single point of the guest in the perfect crystal, in our DFT code, 3 runs (145 atoms): 72 to 86 s each on one H100.", "PBEsol relaxation of the bulk, in our DFT code (8 atoms): 23 s on 16 vCPUs (AMD EPYC).", "PBEsol single point of the guest in the perfect crystal, in our DFT code (145 atoms): 44 s on one H100.", "PBEsol single point of the perfect supercell, in our DFT code (144 atoms): 33 s on one H200.", "RPBE relaxation of the bulk, in our DFT code (8 atoms): 23 s on 16 vCPUs (AMD EPYC).", "RPBE single point of the guest in the perfect crystal, in our DFT code (145 atoms): 45 s on one H100.", "RPBE single point of the perfect supercell, in our DFT code (144 atoms): 41 s on one H200.", "r²SCAN single point of the bicrystal with its guests, in our DFT code (322 atoms): 2,382 s on 32 vCPUs (Intel Xeon).", "r²SCAN single points of the grains' perfect crystals, in our DFT code (8 atoms): 22 s on one H100.", "PBEsol single point of the bicrystal with its guests, in our DFT code (322 atoms): 950 s on 32 vCPUs (Intel Xeon).", "PBEsol single points of the grains' perfect crystals, in our DFT code (8 atoms): 15 s on one H100.", "RPBE single point of the bicrystal with its guests, in our DFT code (322 atoms): 604 s on 32 vCPUs (AMD EPYC).", "RPBE single points of the grains' perfect crystals, in our DFT code (8 atoms): 19 s on one H100.", "r²SCAN single point of the bicrystal, in our DFT code (320 atoms): 73 s on one H100.", "PBEsol single point of the bicrystal, in our DFT code (320 atoms): 36 s on one H100.", "RPBE single point of the bicrystal, in our DFT code (320 atoms): 36 s on one H100.", "r²SCAN transmission in our DFT code, 2 runs (481 to 482 atoms): 273 to 275 s each on one H100.", "PBEsol transmission in our DFT code, 2 runs (481 to 482 atoms): 293 to 373 s each on one H100.", "LAK transmission in our DFT code, 2 runs (481 to 482 atoms): 511 to 564 s each on one H100.", "r²SCAN relaxation of the boundary with its guests taken out again, in our DFT code (320 atoms): 290 s on 16 vCPUs (AMD EPYC)."]}